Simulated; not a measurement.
{"formula": "Zn3In2O6", "space_group": "P1", "property": "Bader charges", "method": {"name": "r²SCAN, with Bader's analysis of the density", "program": "our DFT code", "known_error": "In our tests on over 100 crystals, our DFT code's and VASP's mean charges of an element differed by 0.01 e in the median, and by about 0.3 e at most, in perchlorates, where our DFT code's match a calculation with all the electrons."}, "notes": ["Sites are numbered by element in the order of the structure's list, and are given only where an element's atoms differ by 0.05 e or more.", "A Bader charge is not an oxidation state: in a salt it's usually smaller, and in an alloy it also counts how the atoms share the space.", "Our own script averages the atoms' charges, and gives any maximum of the density on a bond between two like atoms of a non-metal or metalloid to those atoms.", "The remaining notes are on the crystal's structure and ground state.", "The gap of an oxide of Zn, Cd, In or tetravalent Sn in r²SCAN is often half the real one."], "values": {"mean_charges_e": {"Zn": 1.3, "In": 1.92, "O": -1.29}, "charges_of_unlike_sites_e": {"In1": 1.9, "In2": 1.95, "In3": 1.94, "In4": 1.91, "In5": 1.85, "In6": 1.89, "In7": 1.95, "In8": 1.94}, "mean_basin_volumes_Å3": {"Zn": 10.5, "In": 12.7, "O": 13.6}}, "structure": {"cell": {"a": 5.816, "b": 6.728, "c": 14.282, "alpha": 83.35, "beta": 85.96, "gamma": 90.04}, "sites": [["Zn", "1a", 0, 0, 0], ["Zn", "1a", -0.0005, 0.488, 0.01], ["Zn", "1a", 0.0608, 0.1035, 0.6078], ["Zn", "1a", 0.1931, 0.7892, 0.8185], ["Zn", "1a", 0.262, 0.8922, 0.4332], ["Zn", "1a", 0.2618, 0.3894, 0.4301], ["Zn", "1a", 0.5024, 0.2494, 1.0027], ["Zn", "1a", 0.5632, 0.338, 0.6098], ["Zn", "1a", 0.6986, 0.5472, 0.8173], ["Zn", "1a", 0.701, 0.0471, 0.8123], ["Zn", "1a", 0.7562, 0.6412, 0.4349], ["Zn", "1a", 0.7611, 0.1413, 0.4315], ["In", "1a", 0.061, 0.5842, 0.6258], ["In", "1a", 0.126, 0.6946, 0.2216], ["In", "1a", 0.1321, 0.1923, 0.2179], ["In", "1a", 0.2029, 0.2886, 0.8136], ["In", "1a", 0.5002, 0.7478, 1.0002], ["In", "1a", 0.5611, 0.8534, 0.6311], ["In", "1a", 0.6303, 0.4409, 0.2228], ["In", "1a", 0.6325, 0.9461, 0.2189], ["O", "1a", 0.0258, 0.0299, 0.8182], ["O", "1a", 0.031, 0.5566, 0.7855], ["O", "1a", 0.0887, 0.6281, 0.4737], ["O", "1a", 0.0873, 0.1336, 0.4677], ["O", "1a", 0.1611, 0.7468, 0.9673], ["O", "1a", 0.1743, 0.2596, 0.9685], ["O", "1a", 0.2102, 0.853, 0.6413], ["O", "1a", 0.2365, 0.318, 0.6514], ["O", "1a", 0.2832, 0.4263, 0.2924], ["O", "1a", 0.286, 0.9247, 0.2941], ["O", "1a", 0.4762, 0.7104, 0.1472], ["O", "1a", 0.4776, 0.214, 0.144], ["O", "1a", 0.5307, 0.7997, 0.796], ["O", "1a", 0.5497, 0.2984, 0.8111], ["O", "1a", 0.5856, 0.38, 0.4685], ["O", "1a", 0.5874, 0.8835, 0.4761], ["O", "1a", 0.6736, 0.0131, 0.9688], ["O", "1a", 0.6848, 0.5021, 0.9657], ["O", "1a", 0.7087, 0.5777, 0.6396], ["O", "1a", 0.7393, 0.1047, 0.6496], ["O", "1a", 0.7814, 0.6776, 0.2956], ["O", "1a", 0.786, 0.1729, 0.2932], ["O", "1a", 0.9738, 0.4625, 0.1477], ["O", "1a", 0.9788, 0.9605, 0.1428]], "relaxed_in": "r²SCAN", "starting_structure": "a calculated one from the Materials Project"}, "ground_state": {"method": "r²SCAN", "program": "our DFT code", "energy_above_hull_meV_per_atom": 42, "magnetic_order": "none"}, "run_times": {"this_property": ["Our DFT code, r²SCAN single point with Bader charges (44 atoms, 80 k-points): 84 s on 16 vCPUs (AMD EPYC)."]}}